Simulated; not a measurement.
{"material": "Hf0.5Zr0.5O2 with Mg on 6.25% of the cation sites and compensating vacancies on 3.12% of the O sites, as a (001) film at +2% biaxial strain", "series": ["Hf0.5Zr0.5O2 with n Mg on cation sites and n anion vacancies, in a cell of 32 formula units, as a (001) film at +2% strain: the number n changes", "Hf0.5Zr0.5O2 with 2 X on cation sites and 2 anion vacancies, in a cell of 32 formula units, as a (001) film at +2% strain: the element X changes", "Hf0.5Zr0.5O2 with 2 Mg on cation sites and 2 anion vacancies, in a cell of 32 formula units, as a (001) film: the strain changes", "Fluorite oxides with 2 Mg on cation sites and 2 anion vacancies, in a cell of 32 formula units, as a (001) film at +2% strain: the host changes"], "method": "Plane-wave PAW DFT in our DFT code, with static nuclei, in a neutral periodic cell of 32 formula units, Hf15Zr15Mg2O62. Structures were searched with the learned potential PET-MAD, which also proposed the steps, and relaxed on r²SCAN+rVV10's forces at the k-point (¼, ¼, ¼). Values in r²SCAN, PBEsol and LDA are each relaxed again in that functional, on its own lattice, and HSE06's are single points on the r²SCAN+rVV10 structures. Energies, gaps and charges are taken on four k-points that include Γ, after a search for lower electronic states, which also tries spin in the main method, and in the others if the gap is narrow. A gap is between the last filled and the first empty level there, a defect's included. The smooth cutoff is centred at 570 eV, or 510 eV in HSE06. The film is a bulk cell with no surfaces, whose plane is held at this strain from the same composition's stress-free polar phase (positive is tensile). It can stretch and shear out of that plane. The polar phase's long axis is a, its polar and spacer layers alternate along b, and its polar axis is c. Space groups are those of the pure oxides. The starting state was tested for a plateau by relaxing its atoms further, towards 0.001 eV/Å, and then its cell if they moved, and any fall of over 0.5 meV per formula unit was kept. The reversed states and any minimum on a route weren't tested so. The cations are in one fixed quasi-random arrangement. Coordinations are Hoppe's effective ones, with their weighted bond lengths. The dopants' and vacancies' sites aren't searched again in the reversed state, so it can differ in energy. Uniform reversal is a climbing elastic band on which the rows of anions along c are held in step, as is the ions' net shift along a and b. The atoms are otherwise free. A barrier is its top over the starting state. That top wasn't tested for a second unstable direction, so a lower way may lie beside it. The polarisation is half the charge that a reversal moves along c, by Berry phases. Those phases, and the images' and the reversed state's energies, are at (¼, ¼, ¼). The steepest slope is the field along c at which the band's own path would run downhill throughout. Nothing is relaxed in a field, so it only estimates the intrinsic coercive field. Real films switch by nuclei and moving walls, at lower fields. The free path holds no atoms, and its barrier depends on the cell's size. It was searched with PET-MAD, on which its way between the saddles rests. The other methods have only the saddle that is highest in the main one.", "known_errors": ["The checks against measurements give mean differences, for r²SCAN+rVV10 unless another method is named. Our marks were set beforehand. A value's is in brackets, and changes between compositions or stresses have to be within 50% of their size, with 80% going the right way.", "The polarisation by the tetragonal route, against spontaneous ones inferred from Y-doped HfO2 films: 12% off on 3 values (mark 20%). This met our marks.", "That polarisation, against √3 times the remanent one of (111) HfO2 films with Ce, Y or Zr: 2.1 times as large on 5 values (mark 20%); the changes are 46% off; 2 of 2 go the right way. This missed our marks. A remanent value counts only the part of a film that is polar and switches.", "The steepest slope of a uniform reversal's energy against its polarisation, on the route where it's least, against the coercive fields along c of (111) HfO2 films with Ce, Y or Zr: 7.7 times as large on 5 values (mark 50%). This missed our marks. Films switch by nuclei and moving walls.", "Barriers have no measured values. Other dopants weren't checked, nor the effects of vacancies or strain.", "VASP's r²SCAN+rVV10 differs by 4% on 22 barriers (of 74 meV per formula unit on average).", "In undoped crystals, on 24 barriers (of 106 meV per formula unit on average), the differences from the RPA are 5% for r²SCAN+rVV10, 7% for r²SCAN, 5% for PBEsol, 9% for LDA and 12% for HSE06.", "The free path is searched twice, the second time harder, and the lower sound one is kept. ", "Our DFT code warns that the Berry phases' mesh is coarse, but 2×2×4 k-points changed 15 polarisations by 0.3% at most.", "Another quasi-random arrangement of the dopants changed 48 uniform barriers by 11% on average, and 37 meV per formula unit at most."], "doubts": ["Some of these results are doubtful; see the notes after them."], "starting_state": {"r²SCAN+rVV10": {"a_b_c_A": [5.324, 5.146, 5.02], "angles_deg": [90.4, 90.3, 90.0], "volume_per_cation_site_A3": 34.39, "by_element": {"Mg": {"coordination": 4.9, "bond_A": 2.084, "bader_charge_e": 1.77}, "Hf": {"coordination": 6.5, "bond_A": 2.135, "bader_charge_e": 2.73}, "Zr": {"coordination": 6.5, "bond_A": 2.152, "bader_charge_e": 2.69}, "O": {"coordination": 3.3, "bond_A": 2.141, "bader_charge_e": -1.37}}, "mean_anion_shifts_from_fluorite_A": {"tetragonal_along_a": 0.339, "polar_along_c": 0.228, "antipolar_along_c": 0.241}, "mean_stress_in_the_plane_GPa": 7.9}, "gap_eV": {"r²SCAN+rVV10": 4.19, "HSE06": 5.32}}, "uniform_reversal": {"by the tetragonal structure": {"motion": "The threefold oxygens go back through their fluorite sites, and the same layers end polar.", "barrier_meV_per_formula_unit": {"r²SCAN+rVV10": 32.1, "LDA": 31.4, "HSE06": 30.2}, "polarisation_uC_per_cm2": {"r²SCAN+rVV10": 39.9, "PBEsol": 40.9, "LDA": 43.7}, "steepest_slope_as_a_field_there_and_back_MV_per_cm": {"r²SCAN+rVV10": [13.0, 12.2], "LDA": [15.0, 12.4]}, "reversed_state's_energy_meV_per_formula_unit": {"r²SCAN+rVV10": 2.9, "PBEsol": 2.1, "LDA": 3.1}, "no_field": "In PBEsol the band takes another way, or is too irregular for one.", "r²SCAN+rVV10": {"tetragonal_minimum": "a distorted one, in which only 27% of the Hf and Zr that could have eight bonds keep them", "anions'_mean_travel_against_the_cations_A": 0.466, "effective_charge_of_an_anion_over_that_travel_e": -1.9, "images": {"charge_switched_uC_per_cm2": [0.0, 5.3, 11.6, 17.7, 24.0, 29.0, 29.3, 31.4, 32.8, 34.5, 37.1, 40.5, 48.7, 54.1, 58.8, 63.2, 69.7, 74.7, 79.9], "energy_meV_per_formula_unit": [0.0, 6.4, 13.8, 16.4, 12.2, 8.5, 12.8, 14.5, 12.2, 17.3, 23.7, 26.7, 32.1, 28.6, 18.8, 8.2, 4.8, 5.5, 2.9], "largest_force_left_eV_per_A": 0.03}}, "top": {"r²SCAN+rVV10": {"a_b_c_A": [5.324, 5.146, 5.031], "angles_deg": [90.4, 89.0, 90.0], "volume_per_cation_site_A3": 34.46, "by_element": {"Mg": {"coordination": 4.3, "bond_A": 2.087, "bader_charge_e": 1.77}, "Hf": {"coordination": 6.1, "bond_A": 2.117, "bader_charge_e": 2.72}, "Zr": {"coordination": 6.2, "bond_A": 2.145, "bader_charge_e": 2.69}, "O": {"coordination": 3.1, "bond_A": 2.131, "bader_charge_e": -1.37}}, "mean_anion_shifts_from_fluorite_A": {"tetragonal_along_a": 0.306, "polar_along_c": -0.054, "antipolar_along_c": -0.089}, "mean_stress_in_the_plane_GPa": 7.0}, "gap_eV": {"r²SCAN+rVV10": 4.55, "HSE06": 5.65}}}, "with the layers changing roles": {"motion": "The spacer layers turn polar as the polar ones turn into spacers. Halfway is the Pbcn structure, or the tetragonal one where the antipolar shift vanishes.", "barrier_meV_per_formula_unit": {"r²SCAN+rVV10": 34.5, "r²SCAN": 28.4, "PBEsol": 32.7, "HSE06": 28.9}, "another_way": "In r²SCAN+rVV10 this band keeps an antipolar shift halfway, as the Pbcn structure does. A second band to the same state, begun by the tetragonal structure, didn't settle on a saddle. Its highest image lies at 37.8 meV per formula unit.", "polarisation_uC_per_cm2": {"r²SCAN+rVV10": 40.2, "r²SCAN": 37.6, "PBEsol": 40.7, "LDA": 43.8}, "steepest_slope_as_a_field_there_and_back_MV_per_cm": {"r²SCAN+rVV10": [23.7, 19.9], "r²SCAN": [24.9, 21.1], "PBEsol": [25.8, 22.3], "LDA": [27.3, 23.1]}, "reversed_state's_energy_meV_per_formula_unit": {"r²SCAN+rVV10": 26.1, "r²SCAN": 24.3, "PBEsol": 26.2, "LDA": 30.9}, "antipolar_shift_near_halfway_A": {"r²SCAN+rVV10": 0.25, "r²SCAN": 0.26, "PBEsol": 0.25, "LDA": 0.24}, "r²SCAN+rVV10": {"note": "A structure on the way lies below both polar states, so they're only metastable against it.", "anions'_mean_travel_against_the_cations_A": 0.468, "effective_charge_of_an_anion_over_that_travel_e": -1.9, "images": {"charge_switched_uC_per_cm2": [0.0, 3.3, 7.2, 11.1, 13.4, 16.0, 17.7, 20.8, 25.9, 30.9, 35.5, 39.2, 40.8, 42.2, 43.8, 47.4, 53.6, 61.5, 69.8, 70.8, 72.8, 76.7, 80.3], "energy_meV_per_formula_unit": [0.0, 5.5, 15.2, 21.3, 22.7, 20.0, 15.6, 14.8, 16.0, 11.2, -1.5, -15.9, -23.5, -21.5, -12.5, 4.0, 23.8, 31.9, 34.4, 34.6, 33.8, 29.1, 26.1], "largest_force_left_eV_per_A": 0.08}}, "top": {"r²SCAN+rVV10": {"a_b_c_A": [5.324, 5.146, 5.041], "angles_deg": [90.1, 87.7, 90.0], "volume_per_cation_site_A3": 34.5, "by_element": {"Mg": {"coordination": 4.9, "bond_A": 2.075, "bader_charge_e": 1.77}, "Hf": {"coordination": 6.2, "bond_A": 2.116, "bader_charge_e": 2.72}, "Zr": {"coordination": 6.1, "bond_A": 2.13, "bader_charge_e": 2.68}, "O": {"coordination": 3.2, "bond_A": 2.126, "bader_charge_e": -1.36}}, "mean_anion_shifts_from_fluorite_A": {"tetragonal_along_a": 0.377, "polar_along_c": -0.184, "antipolar_along_c": 0.253}, "mean_stress_in_the_plane_GPa": 4.7}, "gap_eV": {"r²SCAN+rVV10": 4.09, "HSE06": 5.18}}}, "across the cation planes": {"motion": "The threefold oxygens go on through a plane of cations, by the Pbcm structure. That moves charge the opposite way to the other two routes.", "barrier_meV_per_formula_unit": {"r²SCAN+rVV10": 158.4, "r²SCAN": 170.1, "PBEsol": 153.4, "LDA": 148.0, "HSE06": 182.9}, "polarisation_uC_per_cm2": {"r²SCAN+rVV10": 70.4, "r²SCAN": 71.9, "PBEsol": 69.8, "LDA": 69.0}, "steepest_slope_as_a_field_there_and_back_MV_per_cm": {"r²SCAN+rVV10": [25.0, 12.3], "r²SCAN": [28.2, 13.4], "PBEsol": [26.0, 12.4], "LDA": [27.0, 11.8]}, "reversed_state's_energy_meV_per_formula_unit": {"r²SCAN+rVV10": 19.4, "r²SCAN": 19.3, "PBEsol": 17.8, "LDA": 19.6}, "r²SCAN+rVV10": {"anions'_mean_travel_against_the_cations_A": 0.764, "effective_charge_of_an_anion_over_that_travel_e": -2.04, "images": {"charge_switched_uC_per_cm2": [0.0, 7.9, 16.3, 26.8, 43.3, 62.4, 85.9, 107.6, 123.7, 134.2, 140.9], "energy_meV_per_formula_unit": [0.0, 15.3, 58.7, 105.8, 142.3, 158.6, 138.3, 93.5, 53.6, 27.4, 19.4], "largest_force_left_eV_per_A": 0.05}}, "top": {"r²SCAN+rVV10": {"a_b_c_A": [5.324, 5.146, 4.913], "angles_deg": [87.4, 90.1, 90.0], "volume_per_cation_site_A3": 33.62, "by_element": {"Mg": {"coordination": 5.4, "bond_A": 2.091, "bader_charge_e": 1.77}, "Hf": {"coordination": 6.3, "bond_A": 2.137, "bader_charge_e": 2.72}, "Zr": {"coordination": 6.4, "bond_A": 2.152, "bader_charge_e": 2.67}, "O": {"coordination": 3.2, "bond_A": 2.134, "bader_charge_e": -1.36}}, "mean_anion_shifts_from_fluorite_A": {"tetragonal_along_a": 0.328, "polar_along_c": 0.553, "antipolar_along_c": 0.549}, "mean_stress_in_the_plane_GPa": 8.6}, "gap_eV": {"r²SCAN+rVV10": 3.59, "HSE06": 4.69}}}}, "easiest_uniform_route": {"r²SCAN+rVV10": "by the tetragonal structure", "LDA": "by the tetragonal structure", "HSE06": "with the layers changing roles or by the tetragonal structure (within 2 meV)"}, "lowest_free_path_found": {"search": "PET-MAD relaxed 14 paths, towards 3 reversed states. The one that was kept, by its r²SCAN+rVV10 top, began as the route by the tetragonal structure, taken as a moving front. It has 4 high summits in PET-MAD, of which r²SCAN+rVV10 refined 2.", "barrier_meV_per_formula_unit": {"r²SCAN+rVV10": 21.7, "r²SCAN": 17.8, "PBEsol": 19.8, "LDA": 22.2, "HSE06": 17.5}, "PET-MAD": {"deepest_well_on_the_way_under_both_polar_states_meV_per_formula_unit": 18}, "r²SCAN+rVV10": {"barrier_eV_per_cell": 0.69, "barrier_over_the_lowest_uniform_one": 0.68, "rows_of_oxygen_at_the_top": {"under a fifth of the way": 0, "on their way": 6, "over four fifths of the way": 2}}, "top": {"r²SCAN+rVV10": {"a_b_c_A": [5.324, 5.146, 5.038], "angles_deg": [90.5, 89.4, 90.0], "volume_per_cation_site_A3": 34.51, "by_element": {"Mg": {"coordination": 4.4, "bond_A": 2.061, "bader_charge_e": 1.77}, "Hf": {"coordination": 6.2, "bond_A": 2.118, "bader_charge_e": 2.72}, "Zr": {"coordination": 6.2, "bond_A": 2.144, "bader_charge_e": 2.69}, "O": {"coordination": 3.2, "bond_A": 2.129, "bader_charge_e": -1.37}}, "mean_anion_shifts_from_fluorite_A": {"tetragonal_along_a": 0.312, "polar_along_c": -0.058, "antipolar_along_c": -0.111}, "mean_stress_in_the_plane_GPa": 6.6}, "gap_eV": {"r²SCAN+rVV10": 4.58, "HSE06": 5.7}}}, "changes": {"from": "Hf0.5Zr0.5O2 with Mg on 6.25% of the cation sites and compensating vacancies on 3.12% of the O sites, as a (001) film at 0% biaxial strain", "the barrier to uniform reversal by the tetragonal structure, in meV per formula unit": {"r²SCAN+rVV10": -5.4, "LDA": -0.7, "HSE06": -6.1, "methods_agree_on_the_sign": "too close to tell among these, but there is no value in r²SCAN and PBEsol"}, "the barrier to uniform reversal with the layers changing roles, in meV per formula unit": "Not compared, as the two cases' bands pass by different structures halfway.", "the barrier to uniform reversal across the cation planes, in meV per formula unit": {"r²SCAN+rVV10": -2.9, "r²SCAN": 0.4, "PBEsol": -5.3, "LDA": -11.6, "HSE06": -0.5, "methods_agree_on_the_sign": "too close to tell"}, "the barrier on the lowest free path found, in meV per formula unit": {"r²SCAN+rVV10": -6.6, "r²SCAN": -11.0, "PBEsol": -7.5, "LDA": -0.2, "HSE06": -11.8, "methods_agree_on_the_sign": "too close to tell"}, "the polarisation that reverses by the tetragonal structure, in μC/cm²": {"r²SCAN+rVV10": -5.7, "PBEsol": -5.4, "LDA": -3.8, "methods_agree_on_the_sign": "yes among these, but there is no value in r²SCAN"}, "the polarisation that reverses across the cation planes, in μC/cm²": {"r²SCAN+rVV10": 1.0, "r²SCAN": 1.9, "PBEsol": 0.9, "LDA": -0.5, "methods_agree_on_the_sign": "no"}}, "r²SCAN+rVV10_structure_at_the_top_by_the_tetragonal_structure": {"cell_A": [[10.649, 0.0, 0.0], [0.0, 10.293, 0.0], [0.169, -0.064, 10.061]], "fractional_positions": {"Mg": "0.0031 0.0316 0.0036; 0.2641 0.5025 0.2899", "Hf": "0.9874 0.0133 0.5108; 0.0156 0.2529 0.7644; 0.9968 0.4890 0.5030; 0.9842 0.7361 0.2762; 0.2388 0.2672 0.5110; 0.2393 0.7701 0.4862; 0.5054 0.2435 0.2778; 0.5134 0.2526 0.7737; 0.4798 0.5047 0.0418; 0.4922 0.4884 0.5181; 0.5056 0.7353 0.2890; 0.7363 0.0027 0.7642; 0.7454 0.2276 0.0172; 0.7502 0.2537 0.5221; 0.7378 0.7340 0.0336", "Zr": "0.9909 0.2461 0.2486; 0.0034 0.5151 0.0131; 0.0341 0.7407 0.7447; 0.2491 0.0230 0.2692; 0.2561 0.0167 0.7704; 0.2469 0.2620 0.0213; 0.2683 0.5082 0.7680; 0.2513 0.7528 0.0090; 0.4831 0.0005 0.0261; 0.4854 0.9981 0.5249; 0.5244 0.7346 0.7813; 0.7499 0.9941 0.2639; 0.7484 0.4873 0.2681; 0.7691 0.5023 0.7784; 0.7537 0.7545 0.5237", "O": "0.1416 0.1277 0.1384; 0.0922 0.1272 0.3862; 0.1533 0.1299 0.6362; 0.1082 0.1340 0.8831; 0.0805 0.3753 0.1272; 0.1431 0.3826 0.3897; 0.0978 0.3832 0.6379; 0.1690 0.3747 0.8821; 0.1123 0.6790 0.1265; 0.0947 0.6338 0.4001; 0.1837 0.6478 0.6452; 0.1191 0.6175 0.8812; 0.1412 0.8694 0.3330; 0.0893 0.8709 0.5984; 0.1337 0.8766 0.8830; 0.3949 0.1366 0.1538; 0.3441 0.1291 0.4084; 0.4087 0.1207 0.6623; 0.3508 0.1283 0.9054; 0.3325 0.4004 0.1337; 0.3982 0.3711 0.3889; 0.3462 0.3728 0.6373; 0.4199 0.3820 0.8904; 0.3871 0.6509 0.1523; 0.3596 0.6289 0.4126; 0.4318 0.6059 0.6677; 0.3635 0.6260 0.9052; 0.3103 0.9096 0.1107; 0.3930 0.8807 0.3735; 0.3304 0.8891 0.6200; 0.4098 0.8766 0.8776; 0.6421 0.1108 0.1402; 0.5908 0.1050 0.3873; 0.6518 0.1261 0.6389; 0.5963 0.1085 0.8914; 0.5857 0.3628 0.1343; 0.6480 0.3564 0.3846; 0.5973 0.3703 0.6337; 0.6791 0.3442 0.8697; 0.6338 0.6143 0.1605; 0.6049 0.6117 0.4118; 0.6787 0.6393 0.6658; 0.6128 0.6045 0.9100; 0.5801 0.8577 0.1311; 0.6532 0.8549 0.3798; 0.5939 0.8734 0.6385; 0.6800 0.8538 0.8837; 0.8893 0.1201 0.1344; 0.8393 0.1226 0.3874; 0.9044 0.1484 0.6293; 0.8520 0.1082 0.8821; 0.8320 0.3631 0.1309; 0.8954 0.3740 0.3771; 0.8430 0.3931 0.6217; 0.9215 0.3937 0.8733; 0.8821 0.6071 0.1532; 0.8499 0.6232 0.3981; 0.9240 0.6217 0.6447; 0.8663 0.6473 0.9011; 0.8530 0.8620 0.1301; 0.8950 0.8789 0.3902; 0.8517 0.8855 0.6518"}}, "notes_on_the_results": {"doubts": ["In r²SCAN, the reversed state of the route by the tetragonal structure distorted past our own limits for counting it as that phase, or changed its variant. It ended 0.28 Å rms from the pure polar phase, with 4 atoms over 0.7 Å from its sites, and 27% of the way to the monoclinic phase.", "In PBEsol the band by the tetragonal structure doubles back, so its top (38.2 meV per formula unit) isn't counted as this route's barrier."]}, "run_times": ["tighter r²SCAN+rVV10 relaxations of the phases in our DFT code, 6 runs (94 atoms): 60 to 104 s each on 8 vCPUs (AMD EPYC 9755, Intel Xeon).", "one route's r²SCAN+rVV10 relaxations and elastic bands in our DFT code, with starts and steps from PET-MAD, 5 runs (94 atoms): 950 to 2,876 s each on 8 vCPUs (AMD EPYC 9755).", "a search for paths with PET-MAD, and its r²SCAN+rVV10 saddles in our DFT code, 2 runs (94 atoms): 1,705 to 2,264 s each on 16 vCPUs (AMD EPYC 9755).", "r²SCAN+rVV10 single points in our DFT code, with a search for lower electronic states and Bader charges (94 atoms): 2,462 s on 8 vCPUs (AMD EPYC 9755).", "the phases, bands and saddle relaxed again in r²SCAN, in our DFT code, with steps from PET-MAD (94 atoms): 1,827 s on 8 vCPUs (AMD EPYC 9755).", "tighter r²SCAN relaxations of the phases in our DFT code (94 atoms): 182 s on 8 vCPUs (AMD EPYC 9755).", "r²SCAN single points in our DFT code, with a search for lower electronic states (94 atoms): 730 s on 8 vCPUs (AMD EPYC 9755).", "the phases, bands and saddle relaxed again in PBEsol, in our DFT code, with steps from PET-MAD (94 atoms): 2,735 s on 8 vCPUs (AMD EPYC 9755).", "tighter PBEsol relaxations of the phases in our DFT code (94 atoms): 213 s on 8 vCPUs (AMD EPYC 9755).", "PBEsol single points in our DFT code, with a search for lower electronic states (94 atoms): 164 s on 8 vCPUs (AMD EPYC 9755).", "the phases, bands and saddle relaxed again in LDA, in our DFT code, with steps from PET-MAD (94 atoms): 2,512 s on 8 vCPUs (AMD EPYC 9755).", "tighter LDA relaxations of the phases in our DFT code (94 atoms): 192 s on 8 vCPUs (AMD EPYC 9755).", "LDA single points in our DFT code, with a search for lower electronic states (94 atoms): 203 s on 8 vCPUs (AMD EPYC 9755).", "HSE06 single points in our DFT code, with a search for lower electronic states (94 atoms): 74 s on one H100.", "r²SCAN+rVV10 single points in our DFT code, with a search for lower electronic states and Berry phases (94 atoms): 3,990 s on 8 vCPUs (AMD EPYC 9755).", "r²SCAN single points in our DFT code, with a search for lower electronic states and Berry phases (94 atoms): 2,092 s on 8 vCPUs (AMD EPYC 9755).", "PBEsol single points in our DFT code, with a search for lower electronic states and Berry phases (94 atoms): 899 s on 8 vCPUs (AMD EPYC 9755).", "LDA single points in our DFT code, with a search for lower electronic states and Berry phases (94 atoms): 854 s on 8 vCPUs (AMD EPYC 9755).", "r²SCAN+rVV10 single points in our DFT code, with a search for lower electronic states (94 atoms): 206 s on 8 vCPUs (AMD EPYC 9755)."]}